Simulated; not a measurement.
{"formula": "HfZrIr2As2", "space_group": "Pm", "property": "band gap", "method": {"name": "HSE06, without phonons or spin–orbit coupling, but for the values that name the coupling", "program": "dft", "known_error": "In our tests on nine compounds of Pd, Pt or Ir without moments, none an oxide, fluoride or chloride, HSE06 missed the measured gap by 0.3 eV on average, either way."}, "notes": ["In our tests on eight semiconductors of Ru or Ir, HSE06's gaps were 0.3 eV wider than measured on average, and r²SCAN's were the nearer in six.", "The change that spin–orbit coupling makes to the gap is from HSE06 made self-consistent with it.", "The remaining notes are on the crystal's structure and ground state.", "The ground state's band edges weren't searched for again with spin–orbit coupling, so its gap with that may be too wide. The ground state's two gaps alone don't show whether spin–orbit coupling has inverted the bands."], "structure": {"cell": {"a": 8.641, "b": 4.32, "c": 12.962, "beta": 109.48}, "sites": [["Hf", "1a", 0, 0, 0], ["Hf", "1a", 0.2497, 0, 0.4994], ["Hf", "1a", 0.4996, 0, 0.0001], ["Hf", "1b", 0.3743, 0.5, 0.2494], ["Zr", "1a", 0.7493, 0, 0.4994], ["Zr", "1b", 0.125, 0.5, 0.75], ["Zr", "1b", 0.6246, 0.5, 0.75], ["Zr", "1b", 0.8746, 0.5, 0.2494], ["Ir", "1a", 0.0632, 0, 0.6242], ["Ir", "1a", 0.3121, 0, 0.1248], ["Ir", "1a", 0.5607, 0, 0.6243], ["Ir", "1a", 0.8117, 0, 0.1237], ["Ir", "1b", 0.1885, 0.5, 0.3749], ["Ir", "1b", 0.4377, 0.5, 0.876], ["Ir", "1b", 0.6854, 0.5, 0.3738], ["Ir", "1b", 0.9379, 0.5, 0.876], ["As", "1a", 0.1254, 0, 0.2496], ["As", "1a", 0.3747, 0, 0.7499], ["As", "1a", 0.6236, 0, 0.2492], ["As", "1a", 0.875, 0, 0.7503], ["As", "1b", 0.0004, 0.5, 0.4996], ["As", "1b", 0.2499, 0.5, 0.0003], ["As", "1b", 0.4987, 0.5, 0.4992], ["As", "1b", 0.7498, 0.5, 0.9998]], "relaxed_in": "r²SCAN", "starting_structure": "a calculated one from the Open Quantum Materials Database"}, "values": {"band_gap_eV": 0.61, "gap_type": "direct", "valence_top_at": "Γ", "conduction_bottom_at": "Γ", "least_direct_gap_eV": 0.61, "band_gap_with_spin_orbit_eV": 0.43, "least_direct_gap_with_spin_orbit_eV": 0.43}, "ground_state": {"method": "r²SCAN", "program": "dft", "energy_above_hull_meV_per_atom": 0, "band_gap_eV": 0.23, "band_gap_with_spin_orbit_eV": 0.07, "magnetic_order": "none"}, "run_times": {"this_property": ["HSE06 single point with band energies, 4 runs (24 atoms): from 60 s (30 k-points, bands at 5 k-points) to 96 s (50 k-points, bands at 5 k-points) on 32 vCPUs (AMD EPYC), summing to 5.2 min.", "HSE06 single point with band energies, 2 runs (24 atoms, 12 k-points): 43 s (bands at 4 k-points) and 68 s (bands at 7 k-points) on 16 vCPUs (AMD EPYC).", "HSE06+SOC single point (24 atoms, 30 k-points): 6.6 min on 32 vCPUs (AMD EPYC).", "HSE06+SOC single point with band energies (24 atoms, 30 k-points, bands at 5 k-points): 40 min on 8 vCPUs (AMD EPYC).", "Together these used 12 vCPU-hours."]}}